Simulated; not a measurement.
{"formula": "Tl2Cd2(SO4)3", "space_group": "P2_13", "property": "the elastic constants, and the bulk, shear and Young's moduli", "method": {"name": "small strains, starting from the crystal as relaxed in rev-vdW-DF2", "program": "VASP 6.6.1", "run_in": "rev-vdW-DF2", "as_run": ["VASP strained the relaxed crystal, in rev-vdW-DF2."], "in_general": "The cell is strained slightly along each independent direction, its atoms are relaxed, and the elastic constants are read from the stresses, in the ground state's own method and magnetic order. The moduli are Hill's means for a dense polycrystal at 0 K. They say how a perfect crystal gives at first, and nothing of when it yields or breaks. Our DFT code, VASP or ABINIT gives the forces and stresses, and our own scripts fit the constants to them. Outside our DFT code they also relax the atoms, and they correct VASP's stress for its cutoff."}, "notes": ["VASP strained the relaxed crystal, in rev-vdW-DF2."], "caution": "Some of these results are doubtful; see the notes after them.", "structure": {"cell": {"a": 10.394}, "sites": [["Tl", "4a", 0.057, 0.057, 0.057], ["Tl", "4a", 0.8188, 0.8188, 0.8188], ["Cd", "4a", 0.3344, 0.3344, 0.3344], ["Cd", "4a", 0.5835, 0.5835, 0.5835], ["S", "12b", 0.0143, 0.2282, 0.3774], ["O", "12b", 0.0171, 0.5939, 0.1663], ["O", "12b", 0.003, 0.0603, 0.76], ["O", "12b", 0.0255, 0.8207, 0.2241], ["O", "12b", 0.0925, 0.8463, 0.7379]], "relaxed_in": "rev-vdW-DF2", "starting_structure": "a measured one from the Crystallography Open Database"}, "values": {"bulk_modulus_in_GPa": null, "shear_modulus_in_GPa": null, "Young's_modulus_in_GPa": null}, "notes_on_the_results": {"notes": ["Stiffness: a strain of about 1% moves atoms by up to 0.37 Å, too far for the stresses to be taken as linear in it, so there are no reliable elastic constants. The crystal is very soft along that motion, or unstable. Atoms of the site O2 move furthest, one of them roughly along [1−1−1], under the strain ε₂ = +1%, ε₅ = −1.5%.", "A linear fit to the stresses all the same gives, in GPa, C₁₁ = 47.3, C₁₂ = 5.3, C₄₄ = 15.0 (atoms relaxed under strains of about 1%). Hill's mean of those gives a bulk modulus of 19.3 GPa and a shear modulus of 17.2 GPa. These numbers may be far off, and don't count as results."]}, "run_times": {"this_calculation": ["The learned potential PET-OMat, finite-difference Hessian to precondition DFT's relaxation, 2 runs (76 atoms): 75 s each on 4 vCPUs (AMD EPYC).", "VASP, rev-vdW-DF2 relaxation in a fixed cell for the elastic constants, 2 runs (76 atoms, 3×3×3 k-mesh): 5.1 h (14 steps) and 5.9 h (19 steps) on 32 vCPUs.", "Together these used 353 vCPU-hours."]}}